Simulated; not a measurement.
{"formula": "KTl2Np3O12", "space_group": "R-3m", "property": "band gap", "method": {"name": "HSE06, without phonons or spin–orbit coupling, but for the values that name the coupling", "program": "dft", "known_error": "In our three tests on gaps that end in an empty f level, HSE06 without spin–orbit coupling lay 0 to 1.1 eV above the measured optical gap."}, "notes": ["The change that spin–orbit coupling makes to the gap is from HSE06 made self-consistent with it.", "The remaining notes are on the crystal's structure and ground state.", "The ground state's two gaps alone don't show whether spin–orbit coupling has inverted the bands."], "values": {"band_gap_eV": 2.29, "gap_type": "direct", "valence_top_at": "Γ", "conduction_bottom_at": "Γ", "least_direct_gap_eV": 2.29, "band_gap_with_spin_orbit_eV": 1.98, "least_direct_gap_with_spin_orbit_eV": 1.98}, "structure": {"cell": {"a": 7.982, "c": 17.024}, "sites": [["K", "3a", 0, 0, 0], ["Tl", "6c", 0, 0, 0.3899], ["Np", "9d", 0.5, 0, 0.5], ["O", "18h", 0.1263, 0.8737, 0.144], ["O", "18h", 0.1359, 0.8641, 0.7296]], "relaxed_in": "r²SCAN", "starting_structure": "a calculated one from the Alexandria database"}, "ground_state": {"method": "r²SCAN", "program": "dft", "energy_above_hull_meV_per_atom": 71, "band_gap_eV": 0.87, "band_gap_with_spin_orbit_eV": 0.55, "magnetic_order": "none"}, "run_times": {"this_property": ["HSE06 single point (18 atoms, 4×4×4 k-mesh): 81 s on 16 vCPUs (Intel Xeon).", "HSE06 single point with band energies, 2 runs (18 atoms): 35 s (3×3×3 k-mesh, bands at 3 k-points) and 2.0 min (50 k-points, bands at 2 k-points) on 16 vCPUs.", "HSE06+SOC single point (18 atoms, 50 k-points): 10 min on 16 vCPUs (Intel Xeon).", "Together these used 3.7 vCPU-hours."]}}